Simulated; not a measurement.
{"material": "amorphous SiO₂/largely crystalline HfO₂ with an oxide layer of 75% Na and 25% Ga", "family": "dipole layers between amorphous silica and largely crystalline hafnia", "design": {"dopant": "Ga", "codopant": "Na", "share": 75}, "added_cations_1e14_per_cm2": {"Ga": 1.81, "Na": 5.44}, "method": "Learned potentials made this structure. NEP89 quenched the two films, and PET-MAD relaxed them, and then, with every mass set to 25 u, melted the middle of the stack at 5000 K, held it at 3200 K for 4.5 ps, cooled it to 1400 K in 9 ps and then to 100 K, and relaxed it. r²SCAN at 500 eV (PAW, Γ point, dipole correction) then relaxed it for up to 12 steps, towards 0.12 eV/Å. Atoms tagged 0 stayed where the potentials put them, and those tagged 2 moved as one body. The undoped stacks' and crystalline oxides' values were calculated beforehand in the DFT code, with the same PAW files. A threshold shift is the vacuum step of a blank, which is the same stack with a layer of HfO₂, less this stack's.", "check_against_measurements": "This method missed its check: for six elements, differences between mean shifts were 0.32 V off, where 0.25 was allowed and predicting no change gives 0.44. That supports a large change's direction, and not its size. The other quantities are unchecked. No measured shift was compared for Ga. No measured shift was compared for Na.", "limits": "There is no silicon channel, gate metal or fixed charge, and the layer was put at the interface by hand. The potentials have no explicit long-range electrostatics. PET-MAD's energies favour large dipoles more than r²SCAN's do, so it probably exaggerates differences between layers. The slab's free faces can set its gap. The melt's height is fixed by an assumed volume for each oxide, which the added thickness mostly repeats.", "note": "This is one small glass. Its step scatters from glass to glass by 0.6 to 1.2 V, depending on the layer, so only the mean of many is a prediction. A state's shares are as the DFT code divides it among the atoms, and another division would give other shares.", "zero_of_the_shifts": "The blank only adds HfO₂ to HfO₂, which should shift nothing, yet its vacuum step lies 0.26 ± 0.05 V from that of the stack with no layer, for an unknown cause. So the zero of these shifts is unsure by about that much, and those from the blank were mostly more negative than the measured ones.", "threshold_shift_of_all_cells_V": {"mean": -1.174, "standard_error": 0.081, "cells": 125, "mean_from_the_stack_with_no_layer": -0.91}, "r2SCAN": {"vacuum_step_hafnia_less_silica_eV": -0.575, "slab_gap_eV": 4.111, "highest_filled_state_shares": {"O": 0.95, "Si": 0.0, "Hf": 0.04, "Na": 0.0, "Ga": 0.0}, "lowest_empty_state_shares": {"O": 0.56, "Si": 0.05, "Hf": 0.25, "Na": 0.07, "Ga": 0.07}, "threshold_shift_V": -0.516, "largest_force_left_eV_per_angstrom": 0.081, "dopants": {"Ga": {"effective_coordination_number": 3.94, "oxygen_bond_angstrom": 1.857, "share_of_its_oxygens_on_Si": 0.25, "share_of_its_oxygens_on_Hf": 0.88}, "Na": {"effective_coordination_number": 3.52, "oxygen_bond_angstrom": 2.339, "share_of_its_oxygens_on_Si": 0.58, "share_of_its_oxygens_on_Hf": 0.53}}, "Si_O_Si_bridges": 44, "oxygens_on_one_Si": 8, "O_O_bonds": 0}, "structure_from_the_learned_potentials": {"cell_angstrom": [10.5, 10.5, 29.0], "elements": "O O O Si O O Si Si O O O O O O Si O O Si Si O O O Si O O Si Si Si Si O O O Si Si O O O O O O O O O Si O Si O O O O O O Si Si Si O Si O Si O Si O O Si O Si Si O O O O O O O Hf Hf O O O Hf O O O Hf O Hf Hf O O O O Hf O Hf O O Hf O Hf O Hf O O Hf O Hf O O O O O O Hf O O O O Hf Hf Hf O O O O O Hf O Hf O O O Hf Hf Hf O O Hf O Hf O O O O O O O O Na Na Ga Na Ga O Na Na Na O O", "tags": "01010100010011000111100111110000001010000111001100110011100000001111001121211112211112222111111121111222212212222111221122211112121121122122112111111111111111", "positions_angstrom": [[1.491, 1.993, 9.12], [2.367, 4.081, 10.478], [9.067, 2.102, 5.615], [4.963, 4.486, 12.908], [9.126, 8.83, 7.772], [3.203, 9.209, 13.131], [10.117, 4.784, 8.496], [3.852, 3.66, 6.784], [1.049, 8.034, 7.839], [5.127, 4.334, 14.518], [8.272, 7.332, 5.772], [5.706, 0.946, 8.342], [6.816, 2.079, 10.174], [0.225, 10.14, 9.295], [5.2, 6.271, 7.398], [8.322, 10.027, 5.577], [3.523, 3.583, 8.344], [0.89, 0.813, 10.16], [1.991, 4.434, 11.982], [1.097, 5.815, 11.855], [9.038, 6.134, 12.107], [2.605, 4.09, 5.871], [10.39, 8.672, 8.775], [1.892, 0.018, 11.218], [5.707, 5.704, 12.278], [10.305, 2.302, 12.515], [6.349, 9.555, 11.171], [9.118, 4.914, 13.282], [1.323, 4.971, 6.246], [8.034, 4.657, 5.968], [4.728, 7.453, 6.392], [4.507, 6.543, 8.846], [7.152, 0.854, 9.093], [3.943, 8.838, 6.688], [0.792, 8.389, 12.487], [4.949, 4.838, 6.694], [10.03, 4.924, 10.07], [9.481, 3.463, 7.792], [6.614, 1.457, 5.896], [8.233, 0.871, 7.874], [0.058, 4.29, 5.506], [7.399, 10.042, 9.978], [1.269, 3.114, 12.638], [4.035, 7.992, 9.553], [1.112, 4.947, 7.874], [1.286, 8.006, 6.226], [10.274, 1.58, 11.042], [3.976, 1.98, 10.315], [4.82, 10.1, 6.261], [6.773, 6.34, 7.659], [9.242, 3.529, 12.48], [10.173, 7.591, 10.048], [9.26, 3.594, 6.175], [5.319, 1.043, 6.751], [2.842, 2.853, 9.564], [2.821, 8.061, 10.652], [5.43, 1.915, 11.076], [9.29, 6.03, 7.857], [9.034, 8.709, 6.148], [0.013, 8.662, 5.498], [8.076, 6.075, 6.775], [2.578, 8.879, 5.838], [1.52, 6.485, 5.749], [8.101, 0.973, 6.251], [7.13, 8.787, 12.288], [2.193, 8.994, 11.878], [10.261, 6.256, 10.995], [5.357, 8.525, 10.322], [3.565, 8.89, 8.267], [4.25, 2.17, 6.355], [5.342, 3.016, 12.244], [10.172, 1.256, 13.681], [6.95, 5.54, 22.795], [8.188, 4.62, 17.156], [4.238, 5.777, 22.895], [4.881, 9.477, 19.232], [1.284, 0.243, 19.401], [6.768, 8.946, 18.391], [4.622, 7.464, 18.736], [4.354, 1.874, 22.935], [8.262, 0.425, 22.937], [2.361, 0.08, 15.502], [2.565, 3.838, 19.611], [8.795, 8.685, 18.99], [6.01, 2.722, 16.843], [7.019, 7.467, 22.109], [1.455, 3.733, 21.326], [5.316, 7.49, 23.328], [0.035, 3.657, 22.914], [9.641, 7.843, 14.953], [1.122, 2.017, 17.38], [4.094, 5.285, 19.075], [5.325, 5.47, 17.35], [2.04, 0.133, 17.503], [8.499, 1.382, 20.495], [10.408, 7.445, 19.341], [9.612, 9.247, 22.73], [2.406, 6.577, 19.837], [6.066, 7.418, 17.218], [8.225, 7.008, 17.913], [9.978, 1.514, 18.952], [8.078, 8.225, 23.502], [8.365, 6.35, 20.964], [9.228, 5.276, 22.489], [5.745, 2.123, 21.502], [6.731, 2.392, 18.616], [2.768, 2.283, 21.853], [4.948, 5.564, 21.08], [9.715, 10.106, 18.093], [2.383, 5.189, 22.332], [3.032, 0.166, 23.094], [8.537, 9.18, 21.02], [6.44, 4.045, 21.347], [6.119, 0.633, 19.513], [3.476, 9.701, 20.746], [5.316, 3.727, 19.45], [10.311, 6.936, 22.975], [4.227, 9.103, 22.564], [8.989, 6.182, 15.91], [3.123, 8.78, 15.156], [4.685, 3.824, 23.409], [5.546, 0.184, 23.055], [8.073, 3.464, 22.393], [8.456, 1.886, 17.781], [10.494, 5.844, 17.281], [9.105, 5.316, 18.987], [3.884, 0.108, 17.99], [9.439, 1.968, 22.272], [7.747, 3.987, 19.766], [0.26, 0.519, 22.882], [4.903, 8.326, 15.844], [6.465, 4.429, 16.002], [6.882, 0.284, 21.429], [1.453, 6.959, 18.099], [2.541, 5.2, 17.496], [2.931, 7.517, 22.79], [1.741, 0.387, 21.361], [5.509, 0.386, 11.644], [1.347, 6.994, 21.583], [5.852, 8.938, 21.162], [0.41, 2.019, 20.834], [0.078, 5.27, 20.898], [0.889, 8.963, 21.698], [2.052, 8.586, 17.158], [10.326, 3.663, 18.852], [8.03, 4.74, 14.448], [7.0, 6.601, 15.645], [9.585, 1.704, 15.788], [6.132, 7.413, 13.728], [1.509, 3.716, 18.077], [9.176, 9.55, 13.196], [0.564, 7.227, 13.964], [2.148, 7.105, 14.824], [6.937, 6.678, 10.825], [3.086, 5.113, 15.255], [2.323, 1.109, 13.532], [10.366, 5.423, 14.238], [3.288, 4.688, 12.879]]}, "structure_after_r2SCAN": {"cell_angstrom": [10.5, 10.5, 29.0], "elements": "O O O Si O O Si Si O O O O O O Si O O Si Si O O O Si O O Si Si Si Si O O O Si Si O O O O O O O O O Si O Si O O O O O O Si Si Si O Si O Si O Si O O Si O Si Si O O O O O O O Hf Hf O O O Hf O O O Hf O Hf Hf O O O O Hf O Hf O O Hf O Hf O Hf O O Hf O Hf O O O O O O Hf O O O O Hf Hf Hf O O O O O Hf O Hf O O O Hf Hf Hf O O Hf O Hf O O O O O O O O Na Na Ga Na Ga O Na Na Na O O", "tags": "01010100010011000111100111110000001010000111001100110011100000001111001121211112211112222111111121111222212212222111221122211112121121122122112111111111111111", "positions_angstrom": [[1.491, 1.993, 9.12], [2.349, 4.07, 10.468], [9.067, 2.102, 5.615], [4.974, 4.605, 12.785], [9.126, 8.83, 7.772], [3.286, 9.4, 13.022], [10.117, 4.784, 8.496], [3.852, 3.66, 6.784], [1.049, 8.034, 7.839], [5.244, 4.72, 14.38], [8.272, 7.332, 5.772], [5.706, 0.946, 8.342], [6.83, 2.115, 10.143], [0.185, 10.152, 9.308], [5.2, 6.271, 7.398], [8.322, 10.027, 5.577], [3.523, 3.583, 8.344], [0.848, 0.851, 10.154], [1.984, 4.437, 11.971], [1.133, 5.834, 11.81], [9.078, 6.241, 12.061], [2.605, 4.09, 5.871], [10.39, 8.672, 8.775], [1.928, 0.107, 11.145], [5.604, 5.773, 11.965], [10.288, 2.354, 12.553], [6.348, 9.588, 11.161], [9.224, 5.105, 13.292], [1.323, 4.971, 6.246], [8.034, 4.657, 5.968], [4.728, 7.453, 6.392], [4.507, 6.543, 8.846], [7.152, 0.854, 9.093], [3.943, 8.838, 6.688], [0.858, 8.492, 12.401], [4.949, 4.838, 6.694], [10.036, 4.937, 10.065], [9.481, 3.463, 7.792], [6.614, 1.457, 5.896], [8.233, 0.871, 7.874], [0.058, 4.29, 5.506], [7.421, 10.064, 9.988], [1.286, 3.117, 12.651], [4.055, 8.0, 9.548], [1.112, 4.947, 7.874], [1.286, 8.006, 6.226], [10.266, 1.651, 11.051], [3.995, 2.016, 10.333], [4.82, 10.1, 6.261], [6.773, 6.34, 7.659], [9.334, 3.682, 12.557], [10.186, 7.603, 10.026], [9.26, 3.594, 6.175], [5.319, 1.043, 6.751], [2.839, 2.85, 9.562], [2.849, 8.106, 10.639], [5.465, 1.972, 11.07], [9.29, 6.03, 7.857], [9.034, 8.709, 6.148], [0.013, 8.662, 5.498], [8.076, 6.075, 6.775], [2.578, 8.879, 5.838], [1.52, 6.485, 5.749], [8.101, 0.973, 6.251], [7.122, 8.798, 12.264], [2.252, 9.11, 11.819], [10.3, 6.278, 10.969], [5.373, 8.583, 10.279], [3.565, 8.89, 8.267], [4.25, 2.17, 6.355], [5.356, 3.066, 12.256], [9.985, 1.291, 13.658], [7.151, 6.173, 22.623], [8.229, 5.147, 17.109], [4.439, 6.41, 22.723], [5.103, 10.084, 19.062], [1.465, 0.835, 19.202], [6.958, 9.574, 18.131], [4.887, 8.044, 18.618], [4.555, 2.508, 22.762], [8.463, 1.059, 22.765], [2.604, 0.576, 15.292], [2.771, 4.483, 19.454], [8.956, 9.289, 18.8], [6.129, 3.198, 16.746], [7.22, 8.101, 21.936], [1.657, 4.366, 21.154], [5.517, 8.123, 23.156], [0.237, 4.291, 22.742], [9.794, 8.242, 14.894], [1.398, 2.638, 17.241], [4.293, 5.915, 18.918], [5.411, 6.046, 17.144], [2.265, 0.757, 17.294], [8.714, 2.004, 20.317], [10.556, 8.06, 19.136], [9.813, 9.881, 22.558], [2.577, 7.235, 19.643], [6.253, 7.968, 17.04], [8.369, 7.571, 17.76], [10.212, 2.135, 18.765], [8.279, 8.859, 23.329], [8.566, 6.983, 20.792], [9.429, 5.91, 22.316], [5.946, 2.757, 21.329], [6.966, 2.994, 18.486], [2.969, 2.917, 21.68], [5.149, 6.197, 20.908], [9.877, 10.682, 17.86], [2.585, 5.823, 22.16], [3.234, 0.8, 22.922], [8.738, 9.814, 20.847], [6.641, 4.679, 21.174], [6.324, 1.238, 19.348], [3.686, 10.345, 20.568], [5.561, 4.388, 19.276], [10.512, 7.57, 22.802], [4.428, 9.737, 22.392], [9.084, 6.588, 15.822], [3.231, 9.204, 15.092], [4.886, 4.458, 23.237], [5.747, 0.818, 22.882], [8.274, 4.097, 22.221], [8.654, 2.446, 17.623], [10.623, 6.357, 17.167], [9.288, 5.917, 18.888], [4.093, 0.674, 17.802], [9.64, 2.602, 22.099], [7.986, 4.573, 19.66], [0.461, 1.153, 22.71], [5.041, 8.818, 15.679], [6.547, 4.898, 15.906], [7.083, 0.917, 21.256], [1.589, 7.538, 17.918], [2.703, 5.817, 17.344], [3.132, 8.151, 22.618], [1.942, 1.021, 21.189], [5.547, 0.443, 11.643], [1.549, 7.628, 21.411], [6.054, 9.572, 20.989], [0.623, 2.642, 20.66], [0.268, 5.9, 20.713], [1.091, 9.597, 21.525], [2.212, 9.175, 17.009], [10.525, 4.254, 18.708], [8.1, 5.057, 14.416], [7.136, 7.075, 15.469], [9.258, 1.266, 15.765], [5.96, 7.468, 13.586], [1.698, 4.339, 17.92], [9.156, 9.635, 13.083], [0.698, 7.514, 13.974], [2.273, 7.469, 14.842], [7.067, 6.773, 10.785], [3.182, 5.449, 15.156], [2.877, 1.378, 13.211], [10.457, 5.725, 14.207], [3.293, 4.688, 12.857]]}, "run_times": ["melt and quench of 2 cells with the learned potential PET-MAD, 64 runs (158 atoms): 2,685 to 6,241 s each on 4 vCPUs (AMD EPYC, Intel Xeon).", "r²SCAN relaxation, 125 runs (158 atoms): 138 to 780 s each on 16 vCPUs (AMD EPYC, Intel Xeon).", "HSE06 single point, 4 runs (158 atoms): 514 to 1,085 s each on 16 vCPUs (AMD EPYC, Intel Xeon)."]}